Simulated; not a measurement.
{"formula": "Ba4PbS5", "space_group": "I4", "property": "Bader charges", "method": {"name": "r²SCAN+rVV10, with Bader's analysis of the density", "program": "our DFT code", "known_error": "In our tests on over 100 crystals, our DFT code's and VASP's mean charges of an element differed by 0.01 e in the median, and by about 0.3 e at most, in perchlorates, where our DFT code's match a calculation with all the electrons."}, "notes": ["Sites are numbered by element in the order of the structure's list, and are given only where an element's atoms differ by 0.05 e or more.", "A Bader charge is not an oxidation state: in a salt it's usually smaller, and in an alloy it also counts how the atoms share the space.", "Our own script averages the atoms' charges, and gives any maximum of the density on a bond between two like atoms of a non-metal or metalloid to those atoms.", "The values leave out spin–orbit coupling.", "The remaining notes are on the crystal's structure and ground state.", "The gap in r²SCAN+rVV10 is typically 20 to 30% too narrow, by our tests."], "structure": {"cell": {"a": 9.964, "c": 6.353}, "sites": [["Ba", "8c", 0.1004, 0.2985, 0], ["Pb", "2a", 0, 0, 0.4791], ["S", "2a", 0, 0, 0.0476], ["S", "8c", 0.0975, 0.2948, 0.4992]], "relaxed_in": "r²SCAN+rVV10", "starting_structure": "a calculated one from the Alexandria database"}, "values": {"mean_charges_e": {"Ba": 1.46, "Pb": 1.0, "S": -1.37}, "charges_of_unlike_sites_e": {"S1": -1.29, "S2": -1.39}, "mean_basin_volumes_Å3": {"Ba": 27.4, "Pb": 27.9, "S": 35.6}}, "ground_state": {"method": "r²SCAN+rVV10", "program": "our DFT code", "energy_above_hull_meV_per_atom": 4, "magnetic_order": "none"}, "run_times": {"this_property": ["Our DFT code, r²SCAN+rVV10 single point with Bader charges (10 atoms, 160 k-points): 43 s on 4 vCPUs (Intel Xeon)."]}}